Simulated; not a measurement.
{"formula": "CaHfZrIr2", "space_group": "I-4m2", "property": "relaxed structure and formation energy", "method": {"name": "r²SCAN", "program": "dft", "known_error": "On alloys and other crystals with few anions or none in our tests, it missed measured formation enthalpies by 0.05 eV per atom and volumes by 1.5% on average. Its competing phases and elements may have used any of our builds. Put on one zero, their energies agreed within 0.13 meV per atom in nine of ten, but about one magnetic run in fifty ended in another state."}, "notes": ["A learned potential took the relaxation's first steps, and DFT finished it. No distortion of lower symmetry was looked for, except any that an order of spins or orbitals brings, so the crystal may be unstable against one.", "The values with spin–orbit coupling rest on a further run, with no atom moved. All the others leave it out.", "The hull is built from a list of measured and predicted phases of these elements, in the same method. Most of those were relaxed by a learned potential and then loosely by DFT, which in a few left the potential's cell as it was.", "In our tests the cohesive energies of 22 transition metals missed by 0.4 eV per atom on average, and a compound carries its elements' errors in proportion.", "The states at the Fermi level are averaged over about 0.1 eV.", "Our list of phases has no other structure of this formula, so none was compared."], "values": {"formation_energy_eV_per_atom": -0.802, "energy_above_hull_meV_per_atom": 26, "cohesive_energy_eV_per_atom": 6.48, "band_gap_eV": 0.0, "states_at_fermi_level_per_eV_per_atom": 0.68, "unenhanced_sommerfeld_coefficient_mJ_per_K2_per_mol_of_atoms": 1.61, "density_g_per_cm3": 10.4, "volume_Å3_per_atom": 22.18, "magnetic_order": "none", "formation_energy_with_spin_orbit_eV_per_atom": -0.802, "band_gap_with_spin_orbit_eV": 0.0, "states_at_fermi_level_with_spin_orbit_per_eV_per_atom": 0.63, "dimensions_of_bonding": 3, "is_polar": false, "nearest_neighbours_Å": {"Ir–Ir": 2.57, "Hf–Ir": 2.68, "Zr–Ir": 2.68, "Ca–Ir": 3.42}, "neighbours": {"Ca": "8 Ir at 3.42 Å, 4 Hf at 3.56 Å and 4 Zr at 3.56 Å", "Hf": "4 Ir at 2.68 Å, 4 Zr at 3.17 Å and 4 Ca at 3.56 Å [distorted cuboctahedron]", "Zr": "4 Ir at 2.68 Å, 4 Hf at 3.17 Å and 4 Ca at 3.56 Å [distorted cuboctahedron]", "Ir": "1 Ir at 2.57 Å, 2 Hf at 2.68 Å, 2 Zr at 2.68 Å and 4 Ca at 3.42 Å"}, "lowest_mixture_of_other_formulas": [{"formula": "HfZrIr2", "space_group": "Cmcm", "share_of_atoms": 0.8, "formation_energy_eV_per_atom": -1.036, "structure_is_from": "OQMD"}, {"formula": "Ca", "share_of_atoms": 0.2}], "energy_above_that_mixture_meV_per_atom": 26}, "structure": {"cell": {"a": 4.478, "c": 11.058}, "sites": [["Ca", "2a", 0, 0, 0], ["Hf", "2c", 0, 0.5, 0.25], ["Zr", "2d", 0, 0.5, 0.75], ["Ir", "4e", 0, 0, 0.3838]], "relaxed_in": "r²SCAN", "before_relaxation": {"source": "a calculated one from the Alexandria database", "space_group": "I-4m2", "cell": {"a": 4.489, "c": 11.174}, "sites": [["Ca", "2a", 0, 0, 0], ["Hf", "2c", 0, 0.5, 0.25], ["Zr", "2d", 0, 0.5, 0.75], ["Ir", "4e", 0, 0, 0.3836]]}}, "notes_on_the_results": {"notes": ["The formation energy is relative to fcc Ca, hcp Hf, ω-Zr (lower in r²SCAN than its usual form) and fcc Ir.", "No lower state came from starting with parallel or opposed spins."]}, "run_times": {"relaxation_and_ground_state": ["The learned potential PET-MAD, first guess at the structure, which DFT may not use (5 atoms): 13 s on 4 vCPUs (AMD EPYC).", "r²SCAN single point, 8 runs: from 6 s (5 atoms, 75 k-points, spin-polarised) to 32 s (10 atoms, 144 k-points, spin-polarised, light settings) on 4 vCPUs (AMD EPYC), summing to 2.1 min.", "r²SCAN single point (10 atoms, 144 k-points, spin-polarised, light settings): 15 s on 16 vCPUs (AMD EPYC).", "r²SCAN relaxation (5 atoms, 400 k-points, 5 steps): 23 s on 4 vCPUs (AMD EPYC).", "r²SCAN single point with band energies (5 atoms, 400 k-points, bands at 184 k-points): 22 s on 4 vCPUs (AMD EPYC).", "r²SCAN single point with density of states (5 atoms, 243 k-points, 1,944-point k-mesh for the density of states): 20 s on 4 vCPUs (AMD EPYC).", "r²SCAN+SOC single point with density of states (5 atoms, 243 k-points, 1,944-point k-mesh for the density of states): 18 s on 16 vCPUs (AMD EPYC).", "Together these used 22 vCPU-minutes."]}}